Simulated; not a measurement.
{"formula": "Cs2PuI4Cl2", "space_group": "C2/m", "property": "relaxed structure and formation energy", "method": {"name": "r²SCAN+rVV10", "program": "dft", "known_error": "On compounds of Pa to Cm in our tests, with or without rVV10, it missed over 50 measured formation enthalpies by 0.07 to 0.08 eV per atom and 147 volumes by 2.2% on average."}, "notes": ["A learned potential took the relaxation's first steps, and DFT finished it. No distortion of lower symmetry was looked for, except any that an order of spins or orbitals brings, so the crystal may be unstable against one.", "The values with spin–orbit coupling rest on a further run, with no atom moved and the spins started along c. All the others leave it out. With Pa to Cm we haven't tested the coupling's effect on the formation energy against measurement, and it can differ much between functionals and between programs.", "The hull is built from a list of measured and predicted phases of these elements, in the same method. Most of those were relaxed by a learned potential and then loosely by DFT, which in a few left the potential's cell as it was.", "In our tests the cohesive energies of Th to Cm missed by up to 1 eV per atom.", "The density takes Pu's mass number as 244.", "The formation energy is relative to bcc Cs, distorted δ-Pu (not its usual form, antiferromagnetic in r²SCAN+rVV10, unlike the real metal), solid I₂ and Cl₂ molecules.", "Our list of phases has no other structure of this formula, so none was compared.", "A partly filled 5f shell has several states in r²SCAN, and a calculation can end in one that is up to 0.1 eV per atom above the lowest, with another gap and another ranking of the magnetic orders.", "The moments on plutonium are the spins alone, without the orbital moment, which opposes the spin and is usually as large or larger. The real moments on plutonium, and their order, may be quite different, or they may vanish.", "Plutonium has no stable isotope, so this crystal is radioactive.", "Its gap is called direct or indirect in the zone of the magnetic cell, which is twice as large as the crystal's primitive cell and folds its bands. r²SCAN puts the filled 5f levels of plutonium too high and the empty ones too low, so the real gap may be much wider than r²SCAN's, as it was by 1.5 to 2 eV in our tests of three dioxides.", "r²SCAN+rVV10 can choose the wrong magnetic order, or give one to a crystal that really has none."], "caution": "Some of these results are doubtful; see the notes after them.", "structure": {"cell": {"a": 13.412, "b": 8.186, "c": 6.768, "beta": 98.62}, "sites": [["Cs", "4i", 0.3415, 0, 0.7033], ["Pu", "2a", 0, 0, 0], ["I", "8j", 0.1028, 0.2555, 0.785], ["Cl", "4i", 0.1482, 0, 0.29]], "relaxed_in": "r²SCAN+rVV10", "before_relaxation": {"source": "a calculated one from the Alexandria database", "space_group": "C2/m", "cell": {"a": 13.865, "b": 8.5, "c": 7.019, "beta": 99.28}, "sites": [["Cs", "4i", 0.3359, 0, 0.7086], ["Pu", "2a", 0, 0, 0], ["I", "8j", 0.0973, 0.2533, 0.7957], ["Cl", "4i", 0.1479, 0, 0.2748]]}}, "values": {"formation_energy_eV_per_atom": -1.759, "energy_above_hull_meV_per_atom": 20, "cohesive_energy_eV_per_atom": 3.28, "band_gap_eV": 0.77, "gap_is_direct": true, "least_direct_gap_eV": 0.77, "density_g_per_cm3": 4.92, "volume_Å3_per_atom": 40.81, "magnetic_order": "antiferromagnetic", "kind_of_order_is_decided_in_this_method": false, "net_moment_μB_per_formula_unit": 0.0, "formation_energy_with_spin_orbit_eV_per_atom": -1.766, "band_gap_with_spin_orbit_eV": 0.87, "dimensions_of_bonding": 3, "is_polar": false, "nearest_neighbours_Å": {"Pu–Cl": 2.58, "Pu–I": 3.0, "Cs–Cl": 3.52}, "neighbours": {"Cs": "3 Cl (1 at 3.52 and 2 at 4.10 Å) and 8 I at 3.93 to 4.03 Å", "Pu": "2 Cl at 2.58 Å (180° apart) and 4 I at 3.00 Å [PuCl₂I₄ octahedron]", "I": "1 Pu at 3.00 Å and 4 Cs at 3.93 to 4.03 Å", "Cl": "1 Pu at 2.58 Å and 3 Cs (1 at 3.52 and 2 at 4.10 Å)"}, "lowest_mixture_of_other_formulas": [{"formula": "PuCl3", "space_group": "P6_3/m", "share_of_atoms": 0.296, "formation_energy_eV_per_atom": -2.514, "structure_is_from": "the Materials Project"}, {"formula": "Cs2PuI5", "space_group": "Pnma", "share_of_atoms": 0.296, "formation_energy_eV_per_atom": -1.646, "structure_is_from": "Alexandria"}, {"formula": "CsI3", "space_group": "Pnma", "share_of_atoms": 0.222, "formation_energy_eV_per_atom": -0.954, "structure_is_from": "the Materials Project"}, {"formula": "CsI", "space_group": "Pm-3m", "share_of_atoms": 0.185, "formation_energy_eV_per_atom": -1.802, "structure_is_from": "the Materials Project"}], "energy_above_that_mixture_meV_per_atom": 20}, "notes_on_the_results": {"notes": ["The magnetic order is undecided, since the orders that were compared may have ended in different structures or states.", "Against the structure on which the magnetic orders were first compared, the lowest one's relaxation strains the crystal by up to 2.7% and shifts atoms by up to 0.04 Å.", "Spin–orbit coupling changes the gap by at most a third, and on average narrows the direct gaps by under a third of the least one, so the bands are taken not to be inverted by it."]}, "run_times": {"relaxation_and_ground_state": ["The learned potential PET-OMat, first guess at the structure, which DFT may not use (9 atoms): 10 s on 4 vCPUs (Intel Xeon).", "r²SCAN+rVV10 single point, 5 runs (9 atoms, spin-polarised): from 44 s to 2.1 min (both of those: 48 k-points, light settings) on 4 vCPUs (Intel Xeon), summing to 7.1 min.", "r²SCAN+rVV10 single point, 6 runs (spin-polarised): from 29 s (18 atoms, 16 k-points, light settings) to 82 s (9 atoms, 144 k-points) on 16 vCPUs (Intel Xeon), summing to 5.5 min.", "r²SCAN+rVV10 relaxation, 3 runs (9 atoms, spin-polarised): from 84 s (144 k-points, 2 steps) to 1.8 min (50 k-points, 10 steps) on 16 vCPUs, summing to 4.9 min.", "r²SCAN+rVV10 relaxation (18 atoms, 72 k-points, spin-polarised, 7 steps): 20 min on 32 vCPUs (Intel Xeon).", "r²SCAN+rVV10 relaxation, with its SCF unconverged (18 atoms, 72 k-points, spin-polarised, 4 steps): 17 min on 16 vCPUs (Intel Xeon).", "r²SCAN+rVV10 single point with band energies, 3 runs (18 atoms, spin-polarised): from 4.1 min (18 k-points, bands at 13 k-points) to 23 min (72 k-points, bands at 120 k-points) on 16 vCPUs, summing to 44 min.", "r²SCAN+rVV10+SOC single point with band energies, 2 runs (18 atoms, 18 k-points): 13 min (bands at 13 k-points) and 99 min (with a search for the band edges over many further k-points) on 16 vCPUs (Intel Xeon).", "Together these used 60 vCPU-hours."]}}